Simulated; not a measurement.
{"fragment": "SiClI", "formula": "SiClI", "face": "C54-TiSi₂(111)", "about": "Part of a network of reactions for the thermal atomic layer deposition of TiSi2 on itself. The slab was cut from the crystal at rev-vdW-DF2's lattice (a = 4.805, b = 8.267, c = 8.541 Å), and is 6.9 Å thick, with its lowest 42% of atoms held and Si outermost. In rev-vdW-DF2 it had the lowest surface energy of 26 endings of 9 low-index faces that aren't polar, each in its smallest cell, at chemical potentials midway between those of the film's equilibria with its two neighbouring solids. In rev-vdW-DF2's tests of this slab with Cl, CO and an adatom, a finer k-mesh than the energies' moved an energy of adsorption by up to 0.01 eV (1.1%), a wider cell (where the site was the same) by 0.006 eV (0.5%), and more held layers by 0.04 eV (3.5%), where the percentages are of those energies' mean size. The film is taken to be this form of the crystal, though it may grow in another, or be amorphous.", "method": "Plane-wave PAW DFT. rev-vdW-DF2 made the structures and vibrations, from starts that learned potentials proposed, and r²SCAN+rVV10, optB88-vdW and RPBE are single points on those structures. optB88-vdW is close kin to rev-vdW-DF2, so their agreement shows little, and RPBE has no dispersion, so it binds large fragments too weakly. A star marks what is adsorbed. Each fragment is alone in its cell on a clean face, where a film that grows is crowded and rough. Energies are electronic, with no zero-point energy unless they say so. The slab is Ti24Si48, with its lowest 30 atoms held, in a cell of 1.36 nm² by 22.5 Å, with a dipole correction. Its k-mesh is 2×2 shifted for structures and 3×3 for energies, which are extrapolated from a Gaussian smearing of 0.2 eV. Each energy had a search for lower electronic states. rev-vdW-DF2's also tested for a magnet, and the other methods have spin only where it found one. Free molecules and solids were relaxed in rev-vdW-DF2 too, in cells and meshes of their own, and each method has one cutoff for them and the slab. Atoms count as bonded within 1.22 times the sum of their covalent radii plus 0.1 Å, and hollows of different stacking aren't told apart. Wavenumbers are with the slab held still, so by the reduced mass the stretch of a bond to one of its atoms is too low, by up to about half where that atom is much the lighter.", "search": "The learned potential PET-MAD relaxed 112 starts, which were made by docking it at random sites. It then tried 64 changes to the lowest. Another learned potential relaxed 144 more starts. DFT relaxed 5 of the proposed structures.", "known_errors": ["Against 9 binding energies of H, O and small molecules on Ru, Rh and Ir, derived from measurements, the mean absolute error was 0.33 eV (29% of the mean size) in rev-vdW-DF2, 0.49 (43%) in r²SCAN+rVV10, 0.33 (29%) in optB88-vdW and 0.29 (25%) in RPBE. In rev-vdW-DF2, all of them were too strong. RPBE's error is mostly that of NH₃ and two alkanes, which it binds too weakly or not at all. In rev-vdW-DF2, 7 differences between them of over 0.2 eV (0.61 on average) were 25% off, and 100% had the right sign. So rev-vdW-DF2 missed our pass mark (0.2 eV and 25%, with differences under 50% off and 85% right in sign). Trends between faces are barely tested. No measured case had a halogen, a precursor or a large ligand, or was on Mo or a compound.", "A random 75 early fragments were searched again, about three times as hard and from another seed. In rev-vdW-DF2 that found a state over 0.1 eV lower (3% of a mean formation energy) in 6 of them, by at most 0.8 eV. The larger ones among them had had about 50 to 65 starts on PET-MAD, where later ones have 112."], "first_starts_that_became_something_else_on_PET-MAD": {"SiCl* + I*": 22, "SiI* + Cl*": 5, "Cl* + I* + Si*": 1}, "formation_energy_eV": {"reaction": "HCl(g) + SiH4(g) + HI(g) → SiClI* + 3 H2(g)", "rev-vdW-DF2": -2.22, "r²SCAN+rVV10": -2.18, "optB88-vdW": -2.22, "RPBE": -1.36, "range": "0.86 eV, 43% of their mean size (0.04 eV without RPBE)", "signs": "agree"}, "in_rev-vdW-DF2": {"bonded": "Si to 2 Si and 1 Ti", "bonds_to_the_slab_Å": {"Si2–Ti(s)": [2.48], "Si2–Si(s)": [2.54, 2.88]}, "own_bonds_Å": {"Cl1–Si2": 2.1, "Si2–I3": 2.52}, "bader_charge_e": -0.29, "bader_charges_e": {"Cl1": -0.73, "Si2": 0.86, "I3": -0.41}, "work_function_eV": {"clean": 4.68, "with_it": 4.86}, "d_band_centre_of_the_bonded_atoms_when_clean_eV": 1.13, "largest_move_of_a_slab_atom_Å": 0.05, "wavenumbers_cm-1": "16 28 56 70 124 157 187 342 475", "poses_and_their_eV_above_it_on_the_structures_mesh": [["Si to 2 Si and 1 Ti", 0.0], ["Si to 2 Si and 1 Ti", 0.37]], "structure_Å": "Cl1 0.00 0.00 2.50; Si2 0.34 1.72 1.33; I3 1.71 3.09 2.96; Ti(s) -0.32 2.42 -0.96; Si(s) 1.65 0.87 -0.67; Si(s) -2.00 0.75 -0.04"}, "doubts": ["Some of these results are doubtful; see the notes after them."], "notes_on_the_results": {"doubts": ["In DFT 2 of its 5 starts didn't stay whole, and the lowest of those became SiCl* + I*, so this minimum may be a high and short-lived one, whose energy is no guide to how strongly the face binds it."]}, "run_times": ["a search for a fragment's poses with the learned potential PET-MAD (75 atoms): 330 s on 16 vCPUs (AMD EPYC).", "relaxations with a learned potential, and not DFT (75 atoms): 6 s on one shared H100.", "rev-vdW-DF2 relaxation of a slab, 6 runs (72 to 75 atoms): 25 to 120 s each on 16 vCPUs (AMD EPYC).", "rev-vdW-DF2 single point on a slab, with a search for lower electronic states, 3 runs (72 to 75 atoms): 15 to 257 s each on 16 vCPUs (AMD EPYC).", "r²SCAN+rVV10 single point on a slab, with a search for lower electronic states, 2 runs (72 to 75 atoms): 68 to 139 s each on 16 vCPUs (AMD EPYC).", "optB88-vdW single point on a slab, with a search for lower electronic states, 2 runs (72 to 75 atoms): 23 to 36 s each on 16 vCPUs (AMD EPYC).", "RPBE single point on a slab, with a search for lower electronic states, 2 runs (72 to 75 atoms): 31 to 49 s each on 16 vCPUs (AMD EPYC).", "rev-vdW-DF2 force constants of an adsorbate by finite differences in the DFT code (75 atoms): 184 s on 16 vCPUs (AMD EPYC)."]}